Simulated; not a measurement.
{"formula": "CaCuScTe3", "space_group": "P2_1/m", "property": "effective masses", "method": {"name": "r²SCAN+rVV10 without spin–orbit coupling or phonons, as the bare bands' conductivity masses, averaged over each edge's carriers at 300 K", "program": "The DFT code and BoltzTraP2 26.3.1"}, "notes": ["A carrier's mass is the harmonic mean over directions.", "The distance to the next band is the least at one k-point, among the states within 0.1 eV of the edge.", "Spin–orbit coupling on its heavy atoms can change the masses markedly.", "Coordinates of k are in the reciprocal axes of the conventional cell.", "The remaining notes are on the crystal's structure and ground state.", "r²SCAN+rVV10 puts Cu's and Ag's filled d levels too high, so such a compound's gap is typically 0.6 to 1.1 eV too narrow, and can close.", "With spin–orbit coupling a gap in r²SCAN+rVV10 is usually too narrow, so it needn't be nearer the real one than the gap without."], "caution": "Some of these results are doubtful; see the notes after them.", "structure": {"cell": {"a": 8.273, "b": 4.133, "c": 9.711, "beta": 103.53}, "sites": [["Ca", "2e", 0.2006, 0.25, 0.2726], ["Cu", "2e", 0.0729, 0.25, 0.5797], ["Sc", "2e", 0.6774, 0.25, 0.1672], ["Te", "2e", 0.0851, 0.25, 0.8542], ["Te", "2e", 0.5767, 0.25, 0.851], ["Te", "2e", 0.7453, 0.25, 0.4716]], "relaxed_in": "r²SCAN+rVV10", "starting_structure": "a calculated one from the Alexandria database"}, "values": {"electron_mass_mₑ": 0.48, "electron_masses_by_direction_mₑ": {"along b": 0.3, "along a": 0.35, "normal to the ab plane": 14}, "electron_density_of_states_mass_mₑ": 0.86, "effective_density_of_conduction_states_at_300_K_per_cm3": 2e+19, "conduction_bottom_at": "zone-boundary point k = (0, 0, 0.5)", "distance_to_the_next_conduction_band_eV": 0.26, "hole_mass_mₑ": 0.46, "hole_masses_by_direction_mₑ": {"along b": 0.19, "at 15° from [101]": 1.1, "at 6° from [10−1]": 3.3}, "hole_density_of_states_mass_mₑ": 0.8, "effective_density_of_valence_states_at_300_K_per_cm3": 1.8e+19, "valence_top_at": "Γ", "distance_to_the_next_valence_band_eV": 0.14}, "ground_state": {"method": "r²SCAN+rVV10", "program": "dft", "energy_above_hull_meV_per_atom": 10, "magnetic_order": "none"}, "notes_on_the_results": {"notes": ["The gap of these bands, 0.36 eV, is well under HSE06's with spin–orbit coupling, 0.68, so a light band's mass is probably too light."], "on_the_method": {"known_error": "These bands' gap is far from HSE06's, which our tests don't cover, and a light band's mass can then be off by a factor of two or more."}}, "run_times": {"this_property": ["r²SCAN+rVV10 single point with band energies, 6 runs (12 atoms, 80 k-points): from 14 s (bands at 52 k-points) to 26 s (bands at 253 k-points) on 16 vCPUs (AMD EPYC), summing to 2.0 min.", "BoltzTraP2, band interpolation and Boltzmann transport (12 atoms, 4 bands, 693 irreducible k-points): 28 s on 4 vCPUs (AMD EPYC).", "Together these used 34 vCPU-minutes."]}}